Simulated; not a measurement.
{"formula": "Sc2InIO8", "space_group": "Cmmm", "property": "electric field gradients and quadrupole couplings", "method": {"name": "r²SCAN", "program": "dft", "known_error": "In our tests on 74 crystals, 83 quadrupole couplings of various elements lay typically 10% from the measured ones, and within 25% four times in five, though small ones can be far off."}, "notes": ["The gradients are for atoms at rest. Vzz is the tensor's principal value of largest size. A coupling is the size of eQVzz/h, for the isotope's tabulated quadrupole moment Q (Stone, IAEA, INDC(NDS)-0833, 2021). A site's number counts its element's sites in the structure's order.", "Spin–orbit coupling is left out, which can move the gradients at and beside In and I. In our tests it moved some heavy elements' by next to nothing, and Bi's in Bi₂Se₃ by over half.", "The remaining notes are on the crystal's structure and ground state.", "The gap of an oxide of Zn, Cd, In or tetravalent Sn in r²SCAN is often half the real one."], "caution": "Some of these results are doubtful; see the notes after them.", "values": {"sites": {"Sc": {"Vzz_1e21_V_per_m2": -2.74, "asymmetry": 0.85, "isotope": "45Sc", "quadrupole_coupling_size_MHz": 14.6, "highest_NQR_line_MHz": 2.88}, "In": {"Vzz_1e21_V_per_m2": -20.4, "asymmetry": 0.89, "isotope": "115In", "quadrupole_coupling_size_MHz": 381, "highest_NQR_line_MHz": 59.1}, "I": {"Vzz_1e21_V_per_m2": 1.74, "asymmetry": 0.77, "Vzz_axis": "along c", "isotope": "127I", "quadrupole_coupling_size_MHz": 29.0, "highest_NQR_line_MHz": 7.96}, "O1": {"Vzz_1e21_V_per_m2": 4.69, "asymmetry": 0.15, "isotope": "17O", "quadrupole_coupling_size_MHz": 2.9, "highest_NQR_line_MHz": 0.867}, "O2": {"Vzz_1e21_V_per_m2": 15.3, "asymmetry": 0.25, "isotope": "17O", "quadrupole_coupling_size_MHz": 9.48, "highest_NQR_line_MHz": 2.81}, "O3": {"Vzz_1e21_V_per_m2": 14.7, "asymmetry": 0.47, "isotope": "17O", "quadrupole_coupling_size_MHz": 9.12, "highest_NQR_line_MHz": 2.63}}}, "structure": {"cell": {"a": 6.625, "b": 6.818, "c": 6.439}, "sites": [["Sc", "4k", 0, 0, 0.2432], ["In", "2b", 0.5, 0, 0], ["I", "2c", 0.5, 0, 0.5], ["O", "4g", 0.1912, 0, 0], ["O", "4h", 0.2168, 0, 0.5], ["O", "8n", 0, 0.3119, 0.2854]], "relaxed_in": "r²SCAN", "starting_structure": "a calculated one from the Alexandria database"}, "ground_state": {"method": "r²SCAN", "program": "dft", "energy_above_hull_meV_per_atom": 0, "magnetic_order": "none"}, "notes_on_the_results": {"notes": ["By Löwdin's projections, I's p orbital along the axis of Vzz holds 0.81 electrons, and the two across it 0.82 each on average. These counts move charge from anions to cations, so they compare only between sites with like neighbours, and to about 0.03 electron. In our tests an imbalance of under 0.2 electron followed the gradient poorly.", "Where the asymmetry is near 1, Vzz's sign and axis say little."]}, "run_times": {"this_property": ["r²SCAN single point with electric field gradients (12 atoms, 256 k-points): 22 s on 4 vCPUs (Intel Xeon).", "r²SCAN single point (12 atoms, 256 k-points): 27 s on 4 vCPUs (Intel Xeon).", "Together these used 3.3 vCPU-minutes."]}}